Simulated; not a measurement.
{"formula": "VRu3Si2", "space_group": "P4/mmm", "property": "optical response and colour of a metal", "method": {"name": "r²SCAN", "program": "dft", "known_error": "In our tests on 21 metals, its reflectance near 633 nm missed the measured one by 4 percentage points in the median, but by 19 to 28 in copper, TiN and AuAl₂, and in an earlier test by 38 in VN."}, "notes": ["The spectrum is that of independent particles, without local fields or spin–orbit coupling. The free electrons' damping isn't calculated, but taken as 0.1 eV. The transitions between bands are smeared by 0.1 eV, and their lifetimes, which would smooth peaks and dips, are left out.", "A reflectance is a flat surface's at normal incidence, and the colour is that of its mirror reflection in daylight. They and ε are means over polarisations. The film is free-standing and has that mean ε, and the sunlight is AM1.5G. The sphere is far smaller than the wavelength, and a value for a range is a mean over photon energy. The dip is the lowest clear local minimum from 390 to 750 nm, and its place is only rough.", "These are the figures of the magnetic order that is given, and can change much with that order. The plasma energy and colour can be far off if the moments are false.", "The lowest plasmon is taken as the first energy at which ε₁ rises through zero with an ε₂ under 2, or under 5 if that zero is sharp.", "The remaining notes are on the crystal's structure and ground state.", "r²SCAN can give a metal moments that are too large, or that the real one lacks, and can choose the wrong order."], "caution": "The crystal's structure or ground state is in some doubt; see the notes after the results.", "structure": {"cell": {"a": 2.921, "c": 8.937}, "sites": [["V", "1a", 0, 0, 0], ["Ru", "1d", 0.5, 0.5, 0.5], ["Ru", "2h", 0.5, 0.5, 0.1785], ["Si", "2g", 0, 0, 0.335]], "relaxed_in": "r²SCAN", "starting_structure": "a calculated one from the Alexandria database"}, "values": {"unscreened_plasma_energy_of_free_electrons_eV": 4.35, "least_unscreened_plasma_energy_over_polarisations_eV": 2.27, "polarisation_of_plasmon_and_onset": "across c", "lowest_plasmon_eV": null, "interband_onset_eV": null, "reflectance_percent": {"450 nm": 53, "550 nm": 49, "633 nm": 49, "650 nm": 49}, "permittivity_at_633_nm": {"ε1": 15, "ε2": 21}, "dip_in_reflectance": {"wavelength_nm": 720, "reflectance_percent": 47}, "interband_ε2": {"0.5 eV": 20, "0.75 eV": 15, "1 eV": 17, "1.25 eV": 20, "1.5 eV": 22, "2 eV": 21, "3 eV": 25, "5 eV": 10}, "colour_CIELAB": {"L*": 76, "a*": 0, "b*": -3, "C*": 3}, "sunlight_absorbed_by_an_opaque_piece_percent": 47, "daylight_through_a_10_nm_film_percent": 19, "width_of_hyperbolic_range_eV": 0.22, "absorption_of_a_small_sphere_in_water_um2_per_um3": {"400 to 700 nm": 7.7, "700 to 1350 nm": 4.8}, "mean_interband_ε2_from_800_to_2500_nm": 19}, "ground_state": {"method": "r²SCAN", "program": "dft", "energy_above_hull_meV_per_atom": 63, "magnetic_order": "ferromagnetic", "kind_of_order_is_decided_in_this_method": false}, "notes_on_the_results": {"notes": ["The free electrons' plasma energy is 4.35 eV (5.1 across c and 2.3 along c). The plasmon is given for light polarised across c, where the crystal conducts best. That polarisation's ε₁ first rises through zero at 1.03 eV, but with an ε₂ of 23 that is too damped to count as a plasmon. That polarisation has no plasmon up to 24 eV.", "Up to 8 eV, the mean ε₂ of the transitions between bands has local peaks of 23 at 1.4 eV and 25 at 3.0 eV. For light polarised across c, the ε₂ of the transitions between bands is already over 1 at 0.3 eV, the lowest energy that is looked at, so no onset is given.", "At 633 nm, depending on the polarisation, it reflects 48% across c and 52% along c, a contrast of 5 points by the unrounded values.", "The absorption of a small sphere of it in water has no strong, clear peak between 0.5 and 5 eV, but rises to 52 μm² per μm³ by 5 eV. The sphere's plasmon needs ε₁ near −3.5 and a small ε₂.", "From 0.53 eV to 0.75 eV the crystal is hyperbolic: ε₁ is negative for one polarisation and positive for another, and in both larger in size than ε₂. The loss matters least at 0.66 eV, where ε is −37 + 26i across c and 23 + 16i along c. Its lower end is set by the positive ε₁, and just beyond it ε is 16 + 17i along c. Its upper end is set by the negative ε₁, and just beyond it ε is −20 + 21i across c.", "The remaining notes are on the crystal's structure and ground state.", "The magnetic order is undecided, since the lowest states are too close to rank with confidence."]}, "run_times": {"this_property": ["r²SCAN single point with independent-particle optics (6 atoms, 1,152 k-points, 81 bands, k·p interpolation between the k-points, spin-polarised): 2.4 min on 4 vCPUs (AMD EPYC)."]}}